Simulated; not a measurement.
{"formula": "PtBe5", "space_group": "F-43m", "property": "electric field gradients and quadrupole couplings", "method": {"name": "r²SCAN", "program": "dft", "known_error": "In our tests on 74 crystals, 83 quadrupole couplings of various elements lay typically 10% from the measured ones, and within 25% four times in five, though small ones can be far off."}, "notes": ["The gradients are for atoms at rest. Vzz is the tensor's principal value of largest size. A coupling is the size of eQVzz/h, for the isotope's tabulated quadrupole moment Q (Stone, IAEA, INDC(NDS)-0833, 2021). A site's number counts its element's sites in the structure's order.", "Spin–orbit coupling is left out, which can move the gradients at and beside Pt. In our tests it moved some heavy elements' by next to nothing, and Bi's in Bi₂Se₃ by over half.", "The remaining notes are on the crystal's structure and ground state.", "In an intermetallic compound, boride, carbide or silicide of a transition metal, the gap in r²SCAN can be too wide as well as too narrow."], "structure": {"cell": {"a": 5.961}, "sites": [["Pt", "4a", 0, 0, 0], ["Be", "4c", 0.25, 0.25, 0.25], ["Be", "16e", 0.6245, 0.6245, 0.6245]], "relaxed_in": "r²SCAN", "starting_structure": "a calculated one from the Materials Project"}, "values": {"sites": {"Pt": {"Vzz_1e21_V_per_m2": 0.0}, "Be1": {"Vzz_1e21_V_per_m2": 0.0}, "Be2": {"Vzz_1e21_V_per_m2": -0.26, "asymmetry": 0.0, "Vzz_axis": "along ⟨111⟩", "isotope": "9Be", "quadrupole_coupling_size_MHz": 0.33, "highest_NQR_line_MHz": 0.165}}}, "ground_state": {"method": "r²SCAN", "program": "dft", "energy_above_hull_meV_per_atom": 0, "magnetic_order": "none"}, "run_times": {"this_property": ["r²SCAN single point with electric field gradients (6 atoms, 9×9×9 k-mesh): 3 s on 4 vCPUs (AMD EPYC)."]}}